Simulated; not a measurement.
{"formula": "Sr2Ni15Zn2", "space_group": "R-3m", "property": "magnetocrystalline anisotropy and orbital moments", "method": {"name": "r²SCAN with spin–orbit coupling, in the projected form, by second variation, summed by tetrahedra, without the spins' canting", "program": "dft", "known_error": "On 20 ferromagnetic metals in our tests, given their measured structures and orders, it had the measured easy direction for 16 and the anisotropy constant within a factor of two for 10, but another order can reverse its sign. r²SCAN has no unique form for spins that can tilt. On 60 random magnets with small cells, in the DFT code but with smearing, older PAW data and coarser k-meshes, the spin–orbit part in its multicollinear form, which we trust less, differed from the projected form's by a median of 21%, and had the other sign for 6."}, "notes": ["The anisotropy field is 2K/M, the magnetic hardness is √(K/μ₀M²), and the bound on the energy product is for a coercivity as large as that field.", "The anisotropy is for 0 K, and includes the dipolar energy. We haven't tested the orbital moments against measurements.", "An element's sites are numbered as they come in the structure.", "The remaining notes are on the crystal's structure and ground state.", "r²SCAN can give a metal moments that are too large, or that the real one lacks, and can choose the wrong order."], "structure": {"cell": {"a": 8.423, "c": 12.116}, "sites": [["Sr", "6c", 0, 0, 0.349], ["Ni", "9d", 0.5, 0, 0.5], ["Ni", "18f", 0.2872, 0, 0], ["Ni", "18h", 0.1624, 0.8376, 0.1776], ["Zn", "6c", 0, 0, 0.1002]], "relaxed_in": "r²SCAN", "starting_structure": "a calculated one from the Alexandria database"}, "values": {"anisotropy_constant_MJ_per_m3": 2.03, "anisotropy_energy_meV_per_magnetic_atom": 0.21, "easy_axis": "c", "direction_is_clear_of_the_k_point_error": true, "anisotropy_field_T": 15, "magnetic_hardness_parameter": 4.69, "bound_on_the_energy_product_kJ_per_m3": 23, "spin_magnetisation_T": 0.34, "orbital_moments_μB": {"spins along c": {"Sr": -0.002, "Ni1": 0.048, "Ni2": 0.051, "Ni3": 0.042}, "spins along a": {"Sr": -0.001, "Ni1": 0.039, "Ni2": 0.047, "Ni3": 0.042}}}, "ground_state": {"method": "r²SCAN", "program": "dft", "energy_above_hull_meV_per_atom": 47, "magnetic_order": "ferromagnetic"}, "notes_on_the_results": {"notes": ["Spin–orbit coupling is added to the collinear state by second variation. In r²SCAN the spin moments within atomic spheres are Sr −0.05, Ni1 0.55, Ni2 0.61, Ni3 0.55 μB.", "The easy axis is c. Spins at right angles to it, along a, cost 0.209 meV per magnetic atom more, so K = 2.03 MJ/m³, to within about 0.35 from the k-points and how they are summed.", "In meV per magnetic atom, the energy along a less that along c is made of +0.135 from spin–orbit coupling in second variation with smearing, +0.073 from removing the smearing and +0.001 from the dipolar fields between the atoms (without a sample's shape). Half the change in each element's spin–orbit energy is Sr +0.000, Ni +0.130, Zn +0.001. That splits what two elements cause together equally between them, and would add up to the first part if second order were exact. The shares leave out what removing the smearing adds, so they are at best a rough guide to which element causes the anisotropy.", "Orbital moments are means over a site's atoms, projected on orthogonalised (Löwdin) atomic orbitals, in second variation, and positive where parallel to the atom's spin.", "The dipolar part is summed over the spin density of the run without spin–orbit coupling. It leaves out each atom's field on itself, taking an atom to be all the points that lie nearest to it.", "In its projected form, r²SCAN sees the spin density only along the direction that is being tested, so a tilt of the spins away from that direction has no exchange field. Symmetry lets the spins cant when they lie along some of these directions. The projected form leaves out the energy of that canting, which can exceed the whole anisotropy, and reverse its sign.", "The finest k-mesh has 4,725 points. The directions' energies are summed on it by tetrahedra, which have no smearing but converge more slowly with the k-mesh. The density, the spin and orbital moments and the elements' shares have a Gaussian smearing of 0.1 eV. The PAW data and the cutoff, of 528 eV, are the defaults of the DFT code."]}, "run_times": {"this_property": ["r²SCAN single point (19 atoms, 175 k-points, spin-polarised): 42 s on 8 vCPUs (Intel Xeon).", "NumPy and SciPy, dipolar sum over the spin density: 12 s on 8 vCPUs (Intel Xeon).", "r²SCAN single point with force-theorem magnetic anisotropy, continued from the converged state, 2 runs (19 atoms, 175 k-points, spin-polarised): 6.5 min (1,400-point k-mesh for the non-self-consistent bands) and 12 min (4,725-point k-mesh for the non-self-consistent bands) on 8 vCPUs (Intel Xeon).", "Together these used 2.6 vCPU-hours."]}}